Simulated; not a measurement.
{"material": "amorphous Zr₀.₉Sc₀.₁O₁.₉₅ on InAs", "family": "amorphous insulators on silicon, germanium and other cubic channels", "design": {"channel": "InAs", "host": "Zr", "guest": "Sc", "share": 0.1, "nitrogen": 0}, "what": "one periodic stack of amorphous Zr₀.₉Sc₀.₁O₁.₉₅ and InAs(001), with two interfaces", "formula": "In48Sc6Zr49As40O119", "method": "A stack is periodic, with two abrupt interfaces on InAs(001), and has no native oxide, interlayer, hydrogen or fixed charge. Both of the channel's faces end in In. The insulator has just enough extra anions to take the electrons of the faces' cut bonds. The insulator was melted and quenched between the faces by the learned potential PET-MAD, with every mass set to 25 u, under restraints that keep the channel whole, its back bonds free of anions, the anions apart and the film unpolarised. Then r²SCAN relaxed it for up to about eight steps at one k-point, with the channel's inner planes held, and lined up the two sides by the potentials at their atoms. The insulator's edges are medians over 6 cells of the glass alone, which PET-MAD quenched and r²SCAN relaxed. They are from PBE0 with 1/ε∞ of exact exchange, in one snapshot of PET-MAD's zero-point and 300 K vibrations. The channel's edges are HSE06's at r²SCAN's lattice, with the valence edge raised as spin–orbit coupling raises r²SCAN's. The code is our DFT code, but for the channel's lattice and spin–orbit shift and the glass's ε∞, which are VASP's.", "check_against_measurements": {"summary": "This method failed its check, against internal photoemission from one group on 12 channels and photoemission from seven groups on silicon. Between channels, a change in the insulator's conduction edge over the channel's valence edge was 0.68 eV off (root mean square), where 0.5 was allowed and predicting no change gives 0.70. A change of insulator was 0.69 eV off for electrons, against 0.64, and 0.87 for holes, against 0.92. Without silica, both were about twice as far off as predicting no change. Against internal photoemission, the conduction edges of insulators other than silica lay 0.5 eV too low on silicon, on average, and 0.5 eV too high on germanium. Barriers for holes were 0.7 eV too high on average, and Al₂O₃'s and HfO₂'s on silicon 0.9 to 2.3 eV too high. Nine of the alloy channels weren't compared, SiGe among them. The channel's gap, which the barrier for electrons subtracts, is unchecked, as are the density, the permittivity and the bonds.", "properties": {}}, "caveats": ["The potential feels no long-range field, and it sets where the ions near the interface end up, and so the interface's dipole. Melting eight pairs again in r²SCAN moved their mean barriers by up to 0.7 eV, and the standard errors leave that out.", "A stack has a gap if r²SCAN gives it over 0.3 eV at its one k-point. The others are averaged in, and the mean is unsound if they are the majority.", "By our own rule, a cell is partly crystallised if its cations' strongest Bragg peak is over half a perfect crystal's. Glassy ones have 0.15 to 0.4 of it, and some lie between.", "The hybrid's gaps of these glasses can miss those of real films by about 2 eV either way. Silica's is 9.9 eV against a measured 8.9 (Afanas'ev and Stesmans, 2000)."], "this_stack": {"electron_barrier_ev": 2.694, "hole_barrier_ev": 2.691, "r2scan_gap_at_one_k_point_ev": 1.238}, "mean_of_all_stacks": {"electron_barrier_ev": 2.881, "hole_barrier_ev": 2.504, "percent_with_a_gap": 100.0}, "partly_crystallised": false, "strongest_bragg_peak_of_the_cations": 0.23, "mean_atom_of_the_channel_faces": {"bonds_to_insulator_anions": 2.5, "bonds_to_insulator_cations": 0.062, "bonds_along_the_face": 0.0, "share_with_under_four_bonds": 0.0}, "largest_force_left_ev_angstrom": 0.072, "quench_ps": 14.1, "structure_from_learned_potential": {"lattice_angstrom": [[12.219, 0.0, 0.0], [0.0, 12.219, 0.0], [0.0, 0.0, 32.86]], "sites_fractional": [["In", 0.9972, 0.9976, 0.4692], ["In", 0.2304, 0.2398, 0.4606], ["In", 0.0135, 0.5053, 0.4731], ["In", 0.2758, 0.7743, 0.4646], ["In", 0.5105, 0.0117, 0.4786], ["In", 0.7524, 0.2195, 0.463], ["In", 0.4949, 0.476, 0.4695], ["In", 0.7596, 0.7868, 0.4643], ["As", 0.1188, 0.3824, 0.4181], ["As", 0.3772, 0.1186, 0.4217], ["As", 0.1241, 0.875, 0.4221], ["As", 0.3827, 0.6205, 0.4238], ["As", 0.6366, 0.3712, 0.4227], ["As", 0.884, 0.1145, 0.4142], ["As", 0.6158, 0.8874, 0.4203], ["As", 0.8792, 0.6316, 0.4243], ["In", 0.0009, 0.2521, 0.3711], ["In", 0.2524, 0.0018, 0.3731], ["In", 0.9998, 0.748, 0.3731], ["In", 0.2528, 0.5026, 0.3731], ["In", 0.4983, 0.2482, 0.3746], ["In", 0.7465, 0.9975, 0.3711], ["In", 0.5024, 0.7507, 0.3738], ["In", 0.7567, 0.5051, 0.3745], ["As", 0.125, 0.125, 0.3254], ["As", 0.375, 0.375, 0.3254], ["As", 0.125, 0.625, 0.3254], ["As", 0.375, 0.875, 0.3254], ["As", 0.625, 0.125, 0.3254], ["As", 0.875, 0.375, 0.3254], ["As", 0.625, 0.625, 0.3254], ["As", 0.875, 0.875, 0.3254], ["In", 0.0, 0.0, 0.2789], ["In", 0.25, 0.25, 0.2789], ["In", 0.0, 0.5, 0.2789], ["In", 0.25, 0.75, 0.2789], ["In", 0.5, 0.0, 0.2789], ["In", 0.75, 0.25, 0.2789], ["In", 0.5, 0.5, 0.2789], ["In", 0.75, 0.75, 0.2789], ["As", 0.125, 0.375, 0.2324], ["As", 0.375, 0.125, 0.2324], ["As", 0.125, 0.875, 0.2324], ["As", 0.375, 0.625, 0.2324], ["As", 0.625, 0.375, 0.2324], ["As", 0.875, 0.125, 0.2324], ["As", 0.625, 0.875, 0.2324], ["As", 0.875, 0.625, 0.2324], ["In", 0.0, 0.25, 0.1859], ["In", 0.25, 0.0, 0.1859], ["In", 0.0, 0.75, 0.1859], ["In", 0.25, 0.5, 0.1859], ["In", 0.5, 0.25, 0.1859], ["In", 0.75, 0.0, 0.1859], ["In", 0.5, 0.75, 0.1859], ["In", 0.75, 0.5, 0.1859], ["As", 0.125, 0.125, 0.1394], ["As", 0.375, 0.375, 0.1394], ["As", 0.125, 0.625, 0.1394], ["As", 0.375, 0.875, 0.1394], ["As", 0.625, 0.125, 0.1394], ["As", 0.875, 0.375, 0.1394], ["As", 0.625, 0.625, 0.1394], ["As", 0.875, 0.875, 0.1394], ["In", 0.9987, 0.0016, 0.0942], ["In", 0.2504, 0.2545, 0.093], ["In", 0.9949, 0.5052, 0.0929], ["In", 0.2536, 0.7502, 0.0906], ["In", 0.4913, 0.0126, 0.0923], ["In", 0.7444, 0.2571, 0.0931], ["In", 0.4949, 0.5035, 0.0908], ["In", 0.7497, 0.7534, 0.0931], ["As", 0.1284, 0.3875, 0.0466], ["As", 0.3861, 0.1545, 0.0441], ["As", 0.1346, 0.8934, 0.0478], ["As", 0.3724, 0.6251, 0.0399], ["As", 0.6322, 0.3884, 0.0438], ["As", 0.8728, 0.1295, 0.0486], ["As", 0.6252, 0.8875, 0.0491], ["As", 0.882, 0.6387, 0.0452], ["In", 0.013, 0.2438, 0.0073], ["In", 0.2472, 0.0349, 0.0034], ["In", 0.0123, 0.7703, 0.0015], ["In", 0.212, 0.5252, 0.992], ["In", 0.5223, 0.2732, 0.9883], ["In", 0.767, 0.99, 0.0026], ["In", 0.517, 0.7533, 0.0021], ["In", 0.7345, 0.5448, 0.999], ["O", 0.7031, 0.2129, 0.6945], ["O", 0.6035, 0.4747, 0.6938], ["O", 0.7759, 0.0231, 0.9402], ["O", 0.9927, 0.2198, 0.7963], ["Zr", 0.0828, 0.1636, 0.9186], ["Zr", 0.8934, 0.9058, 0.9208], ["O", 0.4275, 0.6766, 0.9127], ["O", 0.1685, 0.3695, 0.6072], ["O", 0.1644, 0.5309, 0.7828], ["O", 0.7627, 0.7873, 0.8901], ["O", 0.158, 0.5564, 0.5066], ["Zr", 0.8651, 0.3213, 0.8193], ["Zr", 0.9163, 0.4499, 0.5666], ["Zr", 0.5423, 0.172, 0.6928], ["O", 0.3613, 0.1702, 0.5991], ["O", 0.8314, 0.0956, 0.7618], ["O", 0.9925, 0.428, 0.8097], ["Zr", 0.1142, 0.3264, 0.7823], ["Sc", 0.9305, 0.0601, 0.8165], ["Sc", 0.9446, 0.1834, 0.7283], ["O", 0.518, 0.6969, 0.7267], ["O", 0.1957, 0.684, 0.8738], ["O", 0.4121, 0.0741, 0.7979], ["Zr", 0.4387, 0.4495, 0.7007], ["Zr", 0.258, 0.3693, 0.8856], ["Zr", 0.7591, 0.1262, 0.6332], ["O", 0.9765, 0.596, 0.7531], ["Zr", 0.1642, 0.5302, 0.6389], ["Sc", 0.1866, 0.1108, 0.7202], ["O", 0.3407, 0.3915, 0.7509], ["Zr", 0.7931, 0.0448, 0.5339], ["O", 0.5494, 0.2439, 0.5616], ["Zr", 0.1453, 0.8445, 0.661], ["O", 0.0562, 0.5528, 0.5915], ["O", 0.8491, 0.6514, 0.687], ["O", 0.1555, 0.6853, 0.9779], ["O", 0.3887, 0.3033, 0.9068], ["O", 0.4796, 0.8717, 0.7822], ["O", 0.6703, 0.2419, 0.9094], ["O", 0.0985, 0.0066, 0.8238], ["Sc", 0.1906, 0.4247, 0.5494], ["O", 0.8011, 0.4432, 0.6695], ["Zr", 0.2618, 0.0495, 0.8342], ["Zr", 0.0241, 0.599, 0.8188], ["O", 0.0491, 0.5102, 0.9555], ["O", 0.6858, 0.9375, 0.8009], ["O", 0.1404, 0.1516, 0.9755], ["O", 0.4497, 0.2878, 0.8204], ["O", 0.8309, 0.8345, 0.5975], ["Zr", 0.6042, 0.7333, 0.9078], ["O", 0.1453, 0.915, 0.602], ["O", 0.2041, 0.1962, 0.6573], ["O", 0.0795, 0.5969, 0.6869], ["O", 0.3637, 0.39, 0.5798], ["Zr", 0.4423, 0.5508, 0.5848], ["O", 0.2885, 0.4442, 0.6678], ["Zr", 0.6994, 0.5686, 0.6495], ["O", 0.2763, 0.4871, 0.9337], ["O", 0.5248, 0.1296, 0.956], ["O", 0.5665, 0.1047, 0.6402], ["O", 0.9875, 0.0182, 0.5345], ["Zr", 0.404, 0.9655, 0.7414], ["Zr", 0.6865, 0.4147, 0.9096], ["Zr", 0.4002, 0.8449, 0.5489], ["O", 0.1072, 0.1401, 0.59], ["O", 0.1237, 0.8132, 0.721], ["O", 0.9825, 0.8542, 0.6509], ["O", 0.3803, 0.8667, 0.6944], ["O", 0.4584, 0.7026, 0.5685], ["O", 0.2363, 0.7077, 0.652], ["O", 0.2077, 0.1556, 0.8774], ["O", 0.5013, 0.5257, 0.7851], ["O", 0.9952, 0.7718, 0.9273], ["O", 0.5994, 0.4962, 0.6065], ["O", 0.6388, 0.6647, 0.9714], ["O", 0.1001, 0.2605, 0.7254], ["Zr", 0.0287, 0.1972, 0.5368], ["Zr", 0.9801, 0.9231, 0.5882], ["O", 0.6782, 0.7288, 0.6486], ["O", 0.838, 0.9209, 0.4939], ["Zr", 0.81, 0.8185, 0.6628], ["O", 0.8084, 0.4617, 0.9498], ["O", 0.2266, 0.2757, 0.5275], ["O", 0.2089, 0.9949, 0.6718], ["O", 0.3633, 0.4977, 0.86], ["O", 0.8346, 0.3975, 0.873], ["O", 0.0022, 0.7786, 0.5553], ["O", 0.7271, 0.3395, 0.786], ["Zr", 0.3793, 0.2318, 0.7704], ["O", 0.2466, 0.9713, 0.7636], ["O", 0.6823, 0.0639, 0.58], ["Zr", 0.652, 0.3683, 0.5718], ["Zr", 0.1477, 0.6545, 0.7386], ["O", 0.8769, 0.0554, 0.5965], ["Zr", 0.467, 0.9988, 0.9301], ["O", 0.3106, 0.6138, 0.7272], ["Zr", 0.3465, 0.743, 0.8637], ["O", 0.3697, 0.9607, 0.5925], ["O", 0.0961, 0.3327, 0.897], ["O", 0.7287, 0.2774, 0.6123], ["O", 0.9213, 0.9002, 0.7936], ["Sc", 0.4476, 0.5133, 0.9135], ["O", 0.9574, 0.2646, 0.9474], ["O", 0.8634, 0.1873, 0.5163], ["O", 0.1056, 0.7382, 0.7934], ["O", 0.8437, 0.9705, 0.8625], ["O", 0.9576, 0.2972, 0.5884], ["O", 0.7639, 0.5248, 0.7459], ["O", 0.5327, 0.847, 0.9484], ["O", 0.2456, 0.7705, 0.5305], ["O", 0.6896, 0.715, 0.7949], ["Zr", 0.2373, 0.0567, 0.6145], ["Zr", 0.3271, 0.5083, 0.7997], ["O", 0.2596, 0.5726, 0.5826], ["O", 0.6132, 0.5681, 0.8976], ["O", 0.8865, 0.8793, 0.9831], ["O", 0.7838, 0.8261, 0.7281], ["Zr", 0.3945, 0.7067, 0.6865], ["O", 0.7796, 0.4057, 0.5382], ["O", 0.5932, 0.3823, 0.8594], ["O", 0.3623, 0.6751, 0.8082], ["O", 0.3167, 0.9016, 0.8535], ["O", 0.2254, 0.1851, 0.7829], ["Zr", 0.817, 0.6705, 0.7542], ["O", 0.7301, 0.7148, 0.5196], ["Zr", 0.5261, 0.709, 0.7863], ["O", 0.388, 0.3432, 0.4786], ["O", 0.3777, 0.1316, 0.7185], ["O", 0.0303, 0.3795, 0.5239], ["Zr", 0.9354, 0.499, 0.7], ["O", 0.7629, 0.9816, 0.6753], ["O", 0.0079, 0.5555, 0.8787], ["O", 0.4259, 0.0755, 0.8756], ["O", 0.6085, 0.9686, 0.8878], ["O", 0.8864, 0.6892, 0.8152], ["O", 0.5157, 0.4662, 0.5337], ["O", 0.925, 0.1771, 0.6668], ["Zr", 0.7304, 0.9835, 0.7398], ["Zr", 0.7287, 0.0998, 0.8859], ["Zr", 0.3133, 0.3056, 0.6313], ["O", 0.3965, 0.876, 0.4879], ["Zr", 0.0853, 0.904, 0.7742], ["O", 0.0323, 0.415, 0.6608], ["O", 0.5714, 0.0353, 0.7301], ["O", 0.6667, 0.096, 0.4944], ["Zr", 0.4018, 0.2759, 0.533], ["Zr", 0.9586, 0.4186, 0.9193], ["O", 0.5373, 0.9382, 0.5424], ["Zr", 0.5348, 0.9824, 0.8324], ["Zr", 0.5738, 0.3853, 0.801], ["O", 0.8506, 0.1786, 0.8515], ["Zr", 0.5124, 0.0747, 0.5777], ["O", 0.5514, 0.4104, 0.9492], ["O", 0.4447, 0.5802, 0.6507], ["Zr", 0.7912, 0.8297, 0.8299], ["O", 0.0066, 0.0235, 0.9147], ["O", 0.9425, 0.5859, 0.527], ["O", 0.0921, 0.148, 0.4834], ["O", 0.3255, 0.9718, 0.9548], ["Zr", 0.8427, 0.7005, 0.5587], ["O", 0.8931, 0.3506, 0.7325], ["O", 0.816, 0.5727, 0.5984], ["O", 0.6157, 0.1307, 0.8398], ["O", 0.4236, 0.1149, 0.5226], ["Sc", 0.5116, 0.2291, 0.8772], ["Zr", 0.0444, 0.2591, 0.6378], ["O", 0.4524, 0.3097, 0.6682], ["Zr", 0.1272, 0.6648, 0.5493], ["O", 0.0455, 0.0423, 0.7377], ["Zr", 0.7235, 0.369, 0.7193], ["Zr", 0.0982, 0.6493, 0.9201], ["O", 0.5394, 0.3046, 0.7428], ["O", 0.2336, 0.3695, 0.8235], ["O", 0.5277, 0.7817, 0.8525]]}, "structure_after_r2scan": {"lattice_angstrom": [[12.219, 0.0, 0.0], [0.0, 12.219, 0.0], [0.0, 0.0, 32.86]], "sites_fractional": [["In", 0.9876, 0.9879, 0.4663], ["In", 0.2277, 0.2281, 0.4585], ["In", 0.0073, 0.4892, 0.4711], ["In", 0.2702, 0.7695, 0.4607], ["In", 0.5086, 0.004, 0.4764], ["In", 0.753, 0.2331, 0.4734], ["In", 0.486, 0.4615, 0.4683], ["In", 0.7563, 0.7716, 0.4622], ["As", 0.1168, 0.3734, 0.4168], ["As", 0.377, 0.1118, 0.42], ["As", 0.1194, 0.8705, 0.4194], ["As", 0.3792, 0.6133, 0.423], ["As", 0.6346, 0.3655, 0.423], ["As", 0.8717, 0.121, 0.4177], ["As", 0.6151, 0.8807, 0.4196], ["As", 0.8803, 0.6241, 0.4229], ["In", 0.994, 0.2447, 0.3716], ["In", 0.2493, 0.9984, 0.3724], ["In", 0.9962, 0.744, 0.372], ["In", 0.2486, 0.4984, 0.373], ["In", 0.497, 0.2456, 0.3746], ["In", 0.7458, 0.9981, 0.3724], ["In", 0.4988, 0.7467, 0.3738], ["In", 0.7524, 0.5012, 0.3746], ["As", 0.125, 0.125, 0.3254], ["As", 0.375, 0.375, 0.3254], ["As", 0.125, 0.625, 0.3254], ["As", 0.375, 0.875, 0.3254], ["As", 0.625, 0.125, 0.3254], ["As", 0.875, 0.375, 0.3254], ["As", 0.625, 0.625, 0.3254], ["As", 0.875, 0.875, 0.3254], ["In", 0.0, 0.0, 0.2789], ["In", 0.25, 0.25, 0.2789], ["In", 0.0, 0.5, 0.2789], ["In", 0.25, 0.75, 0.2789], ["In", 0.5, 0.0, 0.2789], ["In", 0.75, 0.25, 0.2789], ["In", 0.5, 0.5, 0.2789], ["In", 0.75, 0.75, 0.2789], ["As", 0.125, 0.375, 0.2324], ["As", 0.375, 0.125, 0.2324], ["As", 0.125, 0.875, 0.2324], ["As", 0.375, 0.625, 0.2324], ["As", 0.625, 0.375, 0.2324], ["As", 0.875, 0.125, 0.2324], ["As", 0.625, 0.875, 0.2324], ["As", 0.875, 0.625, 0.2324], ["In", 0.0, 0.25, 0.1859], ["In", 0.25, 0.0, 0.1859], ["In", 0.0, 0.75, 0.1859], ["In", 0.25, 0.5, 0.1859], ["In", 0.5, 0.25, 0.1859], ["In", 0.75, 0.0, 0.1859], ["In", 0.5, 0.75, 0.1859], ["In", 0.75, 0.5, 0.1859], ["As", 0.125, 0.125, 0.1394], ["As", 0.375, 0.375, 0.1394], ["As", 0.125, 0.625, 0.1394], ["As", 0.375, 0.875, 0.1394], ["As", 0.625, 0.125, 0.1394], ["As", 0.875, 0.375, 0.1394], ["As", 0.625, 0.625, 0.1394], ["As", 0.875, 0.875, 0.1394], ["In", 0.9993, 0.9996, 0.0938], ["In", 0.2529, 0.2514, 0.0925], ["In", 0.9954, 0.5029, 0.0923], ["In", 0.2542, 0.7474, 0.0905], ["In", 0.4947, 0.008, 0.0919], ["In", 0.745, 0.256, 0.0925], ["In", 0.4972, 0.4998, 0.0902], ["In", 0.7503, 0.7514, 0.0922], ["As", 0.1233, 0.3763, 0.0459], ["As", 0.3842, 0.1444, 0.0421], ["As", 0.1274, 0.8817, 0.0473], ["As", 0.3681, 0.6159, 0.0396], ["As", 0.6276, 0.3782, 0.0417], ["As", 0.8666, 0.1208, 0.0477], ["As", 0.6207, 0.879, 0.0468], ["As", 0.8763, 0.6296, 0.0439], ["In", 0.0086, 0.2312, 0.0063], ["In", 0.2406, 0.021, 0.004], ["In", 0.0049, 0.758, 0.9996], ["In", 0.2033, 0.5149, 0.9926], ["In", 0.515, 0.2576, 0.9862], ["In", 0.7635, 0.9801, 0.0002], ["In", 0.5125, 0.7388, 0.0007], ["In", 0.7325, 0.5299, 0.9964], ["O", 0.6908, 0.1897, 0.6915], ["O", 0.588, 0.4481, 0.6925], ["O", 0.7621, 0.0011, 0.9369], ["O", 0.986, 0.1921, 0.795], ["Zr", 0.0762, 0.1422, 0.9179], ["Zr", 0.8848, 0.8847, 0.9187], ["O", 0.4369, 0.6459, 0.9103], ["O", 0.1584, 0.3396, 0.6058], ["O", 0.1512, 0.503, 0.7779], ["O", 0.7591, 0.7659, 0.888], ["O", 0.1468, 0.5412, 0.5067], ["Zr", 0.8576, 0.2951, 0.8162], ["Zr", 0.9033, 0.4128, 0.5611], ["Zr", 0.5316, 0.1452, 0.6908], ["O", 0.3512, 0.1447, 0.5977], ["O", 0.8225, 0.0675, 0.7596], ["O", 0.985, 0.4003, 0.8067], ["Zr", 0.11, 0.2997, 0.7816], ["Sc", 0.9247, 0.0337, 0.8155], ["Sc", 0.9359, 0.1551, 0.7271], ["O", 0.5075, 0.667, 0.7235], ["O", 0.1982, 0.6971, 0.8787], ["O", 0.4042, 0.0459, 0.7952], ["Zr", 0.4229, 0.4239, 0.7005], ["Zr", 0.242, 0.379, 0.8852], ["Zr", 0.7527, 0.0994, 0.6315], ["O", 0.9641, 0.5702, 0.7498], ["Zr", 0.1457, 0.4963, 0.6367], ["Sc", 0.1785, 0.0834, 0.7194], ["O", 0.328, 0.3615, 0.7499], ["Zr", 0.7848, 0.025, 0.5321], ["O", 0.5378, 0.2264, 0.5644], ["Zr", 0.1313, 0.8191, 0.6599], ["O", 0.0455, 0.5148, 0.5853], ["O", 0.8355, 0.6205, 0.6832], ["O", 0.1475, 0.6729, 0.9787], ["O", 0.3763, 0.3122, 0.9038], ["O", 0.4749, 0.8442, 0.7781], ["O", 0.6682, 0.2227, 0.9042], ["O", 0.0935, 0.9729, 0.8226], ["Sc", 0.1725, 0.4041, 0.5485], ["O", 0.785, 0.4116, 0.669], ["Zr", 0.255, 0.0215, 0.8336], ["Zr", 0.0115, 0.5711, 0.8149], ["O", 0.0331, 0.4971, 0.9554], ["O", 0.6746, 0.9124, 0.7985], ["O", 0.1322, 0.1331, 0.9754], ["O", 0.4401, 0.2597, 0.8204], ["O", 0.8248, 0.8001, 0.5938], ["Zr", 0.6014, 0.7126, 0.9077], ["O", 0.1379, 0.8821, 0.6], ["O", 0.1943, 0.1688, 0.6562], ["O", 0.0624, 0.5613, 0.6846], ["O", 0.3523, 0.3703, 0.5801], ["Zr", 0.4338, 0.5261, 0.5846], ["O", 0.2753, 0.4192, 0.6659], ["Zr", 0.6871, 0.5394, 0.6491], ["O", 0.2429, 0.4956, 0.9302], ["O", 0.5063, 0.1259, 0.9452], ["O", 0.5542, 0.08, 0.6382], ["O", 0.9956, 0.9883, 0.5322], ["Zr", 0.395, 0.938, 0.7389], ["Zr", 0.6908, 0.39, 0.9071], ["Zr", 0.4032, 0.8234, 0.5445], ["O", 0.1047, 0.1096, 0.5884], ["O", 0.1027, 0.7838, 0.7192], ["O", 0.9705, 0.828, 0.6479], ["O", 0.3701, 0.8398, 0.6916], ["O", 0.4487, 0.6736, 0.5628], ["O", 0.2181, 0.6779, 0.655], ["O", 0.1935, 0.1163, 0.8764], ["O", 0.4899, 0.4971, 0.7825], ["O", 0.9874, 0.7523, 0.9274], ["O", 0.5868, 0.4694, 0.6057], ["O", 0.6383, 0.6536, 0.9699], ["O", 0.0923, 0.2329, 0.7249], ["Zr", 0.0348, 0.1682, 0.5345], ["Zr", 0.9721, 0.8904, 0.5837], ["O", 0.6695, 0.6997, 0.6437], ["O", 0.8303, 0.9063, 0.4918], ["Zr", 0.7987, 0.7926, 0.6591], ["O", 0.8042, 0.441, 0.9481], ["O", 0.2205, 0.2565, 0.5266], ["O", 0.198, 0.9677, 0.6701], ["O", 0.3465, 0.5015, 0.8567], ["O", 0.8327, 0.3771, 0.8698], ["O", 0.9946, 0.7391, 0.5526], ["O", 0.7128, 0.3173, 0.7869], ["Zr", 0.3746, 0.2025, 0.77], ["O", 0.2374, 0.941, 0.7606], ["O", 0.6737, 0.0449, 0.5786], ["Zr", 0.6456, 0.344, 0.5708], ["Zr", 0.1349, 0.625, 0.734], ["O", 0.8685, 0.0221, 0.5939], ["Zr", 0.4521, 0.9794, 0.9274], ["O", 0.3017, 0.5803, 0.7265], ["Zr", 0.3512, 0.7112, 0.8622], ["O", 0.3639, 0.9356, 0.5882], ["O", 0.0921, 0.3096, 0.8951], ["O", 0.7291, 0.2528, 0.6088], ["O", 0.9121, 0.8729, 0.7919], ["Sc", 0.4648, 0.4826, 0.9042], ["O", 0.9533, 0.2498, 0.9465], ["O", 0.8726, 0.1568, 0.5156], ["O", 0.0968, 0.7066, 0.791], ["O", 0.8321, 0.9472, 0.8595], ["O", 0.9552, 0.265, 0.5844], ["O", 0.7546, 0.4983, 0.7428], ["O", 0.5188, 0.828, 0.9464], ["O", 0.2449, 0.7548, 0.5262], ["O", 0.6824, 0.6907, 0.7899], ["Zr", 0.2316, 0.0267, 0.613], ["Zr", 0.3141, 0.4899, 0.7951], ["O", 0.2479, 0.5528, 0.5837], ["O", 0.6245, 0.5482, 0.8967], ["O", 0.8816, 0.8692, 0.9813], ["O", 0.7756, 0.7999, 0.7242], ["Zr", 0.3819, 0.6795, 0.6852], ["O", 0.7655, 0.3526, 0.5286], ["O", 0.5651, 0.3759, 0.8625], ["O", 0.3534, 0.6565, 0.8034], ["O", 0.3433, 0.8785, 0.8504], ["O", 0.2193, 0.1588, 0.7836], ["Zr", 0.8071, 0.6453, 0.7507], ["O", 0.724, 0.6955, 0.5167], ["Zr", 0.518, 0.6824, 0.7834], ["O", 0.3771, 0.3307, 0.477], ["O", 0.3673, 0.1043, 0.7169], ["O", 0.0239, 0.3531, 0.5199], ["Zr", 0.9195, 0.4659, 0.699], ["O", 0.7513, 0.9546, 0.6721], ["O", 0.026, 0.5322, 0.8752], ["O", 0.4093, 0.0601, 0.8742], ["O", 0.5929, 0.9399, 0.8858], ["O", 0.8747, 0.6611, 0.8131], ["O", 0.5051, 0.4344, 0.5324], ["O", 0.9155, 0.1481, 0.6649], ["Zr", 0.7196, 0.9551, 0.7385], ["Zr", 0.7162, 0.0742, 0.8817], ["Zr", 0.3031, 0.2781, 0.6305], ["O", 0.3939, 0.8657, 0.4844], ["Zr", 0.076, 0.8734, 0.773], ["O", 0.0151, 0.3816, 0.6584], ["O", 0.562, 0.0075, 0.7265], ["O", 0.665, 0.0932, 0.4948], ["Zr", 0.3954, 0.2647, 0.532], ["Zr", 0.9576, 0.4012, 0.9179], ["O", 0.5354, 0.9212, 0.5389], ["Zr", 0.517, 0.9506, 0.8314], ["Zr", 0.5606, 0.3598, 0.8029], ["O", 0.8391, 0.1539, 0.8479], ["Zr", 0.5039, 0.0556, 0.5757], ["O", 0.5525, 0.3885, 0.9467], ["O", 0.4325, 0.5576, 0.6484], ["Zr", 0.7802, 0.8033, 0.8277], ["O", 0.9927, 0.0069, 0.9114], ["O", 0.9095, 0.5424, 0.5211], ["O", 0.0948, 0.1279, 0.4799], ["O", 0.3148, 0.9564, 0.9546], ["Zr", 0.8317, 0.6633, 0.556], ["O", 0.8771, 0.3187, 0.7327], ["O", 0.7973, 0.5262, 0.5925], ["O", 0.5974, 0.1063, 0.84], ["O", 0.422, 0.1036, 0.5204], ["Sc", 0.496, 0.207, 0.8809], ["Zr", 0.0356, 0.2279, 0.6352], ["O", 0.4389, 0.2835, 0.6682], ["Zr", 0.1372, 0.6497, 0.5498], ["O", 0.0375, 0.0148, 0.7369], ["Zr", 0.7062, 0.342, 0.7197], ["Zr", 0.1002, 0.6339, 0.92], ["O", 0.5293, 0.278, 0.7428], ["O", 0.2255, 0.3549, 0.8229], ["O", 0.5302, 0.7488, 0.8484]]}, "definitions": "The barrier for holes is the channel's valence edge less the insulator's, and that for electrons is the insulator's conduction edge less the channel's. By our own rule, the glass's valence edge passes over one filled level for every 20 anions, which in oxides usually puts it 0.2 to 0.7 eV under the highest, and with nitrogen can put it further. Its conduction edge passes over up to as many empty levels that are spread over fewer than ten atoms.", "run_times": ["r²SCAN and HSE06 on the channel's crystal in our DFT code (8 atoms): 52 s on 16 vCPUs (AMD EPYC).", "melt, quench and vibrations of the glass with PET-MAD, 6 runs (103 atoms): 1,187 to 2,094 s each on 4 vCPUs (AMD EPYC, Intel Xeon).", "r²SCAN relaxation of the glass in our DFT code, 6 runs (103 atoms): 127 to 1,680 s each on 16 vCPUs (AMD EPYC, Intel Xeon).", "levels of the glass in our DFT code, once with HSE06 and twice with dielectric-dependent PBE0, 6 runs (103 atoms): 206 to 635 s each on 16 vCPUs (AMD EPYC, Intel Xeon).", "melt and quench of the insulator on the channel with PET-MAD, 10 runs (262 atoms): 1,004 to 2,308 s each on 16 vCPUs (AMD EPYC).", "r²SCAN relaxation of the stack in our DFT code, 10 runs (262 atoms): 303 to 997 s each on 16 vCPUs (AMD EPYC, Intel Xeon)."]}